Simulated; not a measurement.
{"formula": "Ti2C", "space_group": "Fd-3m", "property": "surface energy and work function", "of": {"face": "(1 1 0)", "terminations": ["Ti2C, with Ti2C at 1.52 Å beneath it as cut", "Ti2C, with Ti2C at 1.52 Å beneath it as cut"]}, "method": {"name": "r²SCAN on a slab", "program": "dft", "known_error": "In our r²SCAN tests, work functions were 0.2 eV too low on average and up to 0.7 (37 faces of 16 crystals), and five elements' mean surface energies within 21% of measurement; compounds' are untested."}, "notes": ["The surface stress is rough: in our test on one face of a metal, it went from 0.8 to 1.9 N/m with the mesh and the thickness.", "The cut breaks 45.7 Ti–Ti (2.89 to 3.20 Å) and 15.2 Ti–C (2.10 Å) bonds per nm², for the two new faces together.", "The slab's two sides end in the same planes, but their atoms may lie differently, so its energy and stress are their means, and any pair of numbers has one for each.", "The slab is bare and stoichiometric. A learned potential (PET-OMat) chose its cut and starting positions, from which r²SCAN relaxed it, with its middle held. A reconstruction may have been missed, and no other thickness was tried."], "structure": {"origin_choice": 2, "cell": {"a": 8.621}, "sites": [["Ti", "32e", 0.2437, 0.2437, 0.2437], ["C", "16c", 0, 0, 0]], "relaxed_in": "r²SCAN", "starting_structure": "a calculated one from the Materials Project", "slab": {"atoms": 48, "thickness_A": 12.2, "surface_cell": {"a": 6.1, "b": 8.62, "gamma": 90.0}}}, "values": {"mean_surface_energy_J_per_m2": 3.12, "work_function_eV": [2.87, 3.37], "mean_tensile_surface_stress_averaged_over_directions_N_per_m": 1.2, "outer_atoms_move_out_from_slab_middle_A": [{"Ti": {"least": -0.17, "greatest": -0.07}, "C": -0.02}, {"Ti": -0.11, "C": -0.12}]}, "ground_state": {"method": "r²SCAN", "program": "dft", "energy_above_hull_meV_per_atom": 5, "magnetic_order": "none"}, "notes_on_the_results": {"notes": ["Another cut of this face gives 3.03 J/m², as the mean of its two sides.", "Another cut of this face gives 3.03 J/m²."]}, "run_times": {"this_property": ["The learned potential PET-OMat, screening and relaxations of candidate slabs, 3 runs (at most 112 atoms): from 39 s (1 face) to 3.3 min (8 faces) on 16 vCPUs (Intel Xeon), summing to 5.9 min.", "r²SCAN relaxation in a fixed cell, 6 runs (cell with vacuum): from 68 s (36 atoms, 36 k-points, 5 steps) to 8.0 min (72 atoms, 24 k-points, 5 steps) on 16 vCPUs (AMD EPYC), summing to 28 min.", "r²SCAN single point, 7 runs: from 25 s (36 atoms, 81 k-points, cell with vacuum) to 2.9 min (48 atoms, 63 k-points, cell with vacuum) on 16 vCPUs, summing to 10 min.", "r²SCAN single point, 3 runs (12 atoms): from 35 s (1,134 k-points) to 2.5 min (1,386 k-points) on 4 vCPUs, summing to 4.5 min.", "Together these used 12 vCPU-hours.", "These runs were for 6 cuts of its faces together."]}}